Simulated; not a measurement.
{"molecule": "CHCl3", "what": "The cross section and rate for the ionisation of trichloromethane by electrons, with its polarisability, in the gas", "formula": "CHCl3", "about": "Each species is calculated as one molecule in vacuum, in its lowest form found. Molecules are chosen to fill series, and some have never been made.", "series": ["The ions of MHCl3, in the gas", "The ions of CCl3X, in the gas", "The ions of CHX3, in the gas", "The ions of CH₄₋ₙClₙ, in the gas", "The ions of CHClₙ, in the gas"], "method": {"structure": "The lowest form found of the neutral, a singlet, from starts that the learned potential OrbMol-v2 proposed. It was relaxed in ωB97X-D3(BJ), in PySCF.", "cross_section": "The binary-encounter-Bethe (BEB) model of Kim and Rudd (Phys. Rev. A 50, 3954), a formula with no fitted constant, on the binding and kinetic energies of Hartree–Fock orbitals from PySCF 2.15.1. Those are in def2-TZVP. The level with the largest share (94%) of the orbital that ωB97X-D3(BJ)'s ion lacks is moved to ωB97M-V's vertical ionisation energy, as is any that lies above that, and the others keep Hartree–Fock's energies, which are often too deep. The rates depend strongly on those levels, so they're rougher than the peak. It's the total over all the ions that a collision gives, but leaves out excitation followed by autoionisation. Orbitals of like energies are listed together. Atoms beyond Ne have that basis uncontracted, and SBKJC core potentials, after Huo and Kim (Chem. Phys. Lett. 319, 576). Ionisation from those cores is left out.", "on_G₀W₀'s_levels": "The same sum, on ωB97X-D3(BJ)'s orbitals in that basis, with their binding energies from PySCF's G₀W₀ (density-fitted, by analytic continuation), and with no level moved. Each estimates a band of the photoelectron spectrum, without spin–orbit coupling, though beyond about 20 eV a real band often breaks up into satellites. Levels that DFT puts deeper than 40 eV only keep DFT's energies, and are marked so. A level's make-up is Löwdin's, in the free atoms' orbitals.", "dipole_and_polarisability": "ωB97M-V without its VV10 term, in PySCF, with all electrons in x2c-TZVPPall and diffuse functions. The polarisability is the electronic part alone, from the dipole in small static fields."}, "checks_against_measurements": ["On 13 measured peak cross sections of main-group molecules (etchants, CO2 and halides of Si, Ga, Ge and Sn), BEB on Hartree–Fock's levels is off by a mean of 1.54 Å² (20.6%), and it misses the limits that were set beforehand (20% in values, 50% in their differences, and 85% of those with the right sign). Its mean signed error is -9.8%, and its largest is 3.71 Å². Its differences between related molecules are 38% off, and 10 of the 11 that are clearly not zero have the right sign. On those 13, BEB on G₀W₀'s levels is off by 22.7%, and misses the limits too. On 7 more (alcohols, oxides of nitrogen and C2H2), which are too few to judge, the two are off by 12.5% and 20.6%, or 16.1% and 19.5% with a rough value for SiMe4.", "The rates, and the cross sections away from the peak, aren't checked.", "On 240 measured photoelectron bands up to 20 eV, of 50 small closed-shell molecules with no metal (matched in order), G₀W₀ is off by a mean of 0.24 eV (1.6%) and at most 1.0 eV, which passes the limit of 3% that was set beforehand. On 58 measured first bands of closed shells, many with heavy atoms, G₀W₀ is off by a mean of 0.15 eV (1.3%) and at most 0.5 eV, which passes the limit of 3% that was set beforehand. Radicals' aren't checked.", "On 16 measured polarisabilities (of hydrides, halides, three metallocenes and OsO4), ωB97M-V is off by a mean of 0.31 Å³ (3.6%), which passes the limit of 6% that was set beforehand, as do its trends. Its mean signed error is -2.2%, and its largest is 0.93 Å³. Its differences between related molecules are 11% off, and 23 of the 23 that are clearly not zero have the right sign."], "vertical_ionisation_energy_eV": {"ωB97M-V": 11.4, "PBE0-D3(BJ)": 11.06, "r²SCAN-D4": 10.82, "B2GP-PLYP-D3(BJ)": 11.28, "CCSD(T)": 11.5}, "Hartree–Fock_orbitals_[binding_eV,kinetic_eV,electrons]": [[12.2, 26.5, 2, "moved to the ionisation energy"], [12.7, 26.0, 6], [13.7, 23.7, 4], [17.1, 26.0, 4], [18.6, 25.4, 2], [23.8, 30.0, 2], [30.3, 16.1, 4], [33.9, 20.5, 2], [311.1, 436.3, 2]], "BEB_cross_section_Å²": {"12 eV": 0.0634, "15 eV": 1.16, "20 eV": 3.67, "30 eV": 7.33, "50 eV": 10.4, "70 eV": 11.0, "100 eV": 10.7, "200 eV": 8.39, "500 eV": 4.85, "1000 eV": 2.92}, "its_peak": {"eV": 73, "Å²": 11.1}, "BEB_rate_coefficient_for_Maxwellian_electrons_m³_per_s": {"kT = 2 eV": {"value": 1.5e-16, "with_the_methods'_highest_and_lowest_ionisation_energies": [1.4e-16, 1.7e-16]}, "kT = 3 eV": {"value": 1.6e-15, "with_the_methods'_highest_and_lowest_ionisation_energies": [1.6e-15, 1.7e-15]}, "kT = 5 eV": {"value": 1.2e-14, "with_the_methods'_highest_and_lowest_ionisation_energies": [1.2e-14, 1.3e-14]}, "kT = 10 eV": {"value": 7.2e-14, "with_the_methods'_highest_and_lowest_ionisation_energies": [7.1e-14, 7.4e-14]}}, "on_G₀W₀'s_levels": {"G₀W₀_levels_[binding_eV,kinetic_eV,electrons,make-up]": [[11.6, 26.7, 2, "100% Cl 3p"], [12.1, 26.1, 6, "95% Cl 3p"], [13.0, 23.8, 4, "99% Cl 3p"], [16.2, 26.6, 4, "61% Cl 3p, 26% C 2p"], [17.3, 25.7, 2, "42% C 2p, 35% Cl 3p"], [21.3, 30.5, 2, "35% Cl 3s, 21% C 2s"], [25.6, 16.4, 4, "80% Cl 3s"], [29.2, 21.2, 2, "52% Cl 3s, 32% C 2s"], [284.7, 435.9, 2, "100% C 1s", "DFT's"]], "BEB_cross_section_Å²": {"12 eV": 0.0412, "15 eV": 1.53, "20 eV": 4.36, "30 eV": 8.39, "50 eV": 11.7, "70 eV": 12.3, "100 eV": 11.8, "200 eV": 9.13, "500 eV": 5.24, "1000 eV": 3.14}, "its_peak": {"eV": 70, "Å²": 12.3}, "BEB_rate_coefficient_for_Maxwellian_electrons_m³_per_s": {"kT = 2 eV": 1.9e-16, "kT = 3 eV": 2e-15, "kT = 5 eV": 1.5e-14, "kT = 10 eV": 8.3e-14}, "agreement": "Its first level, at 11.59 eV, is 2% above ωB97M-V's vertical ionisation energy. Its peak is 11% above that on Hartree–Fock's levels, and its rate at kT = 3 eV is 24% above theirs."}, "in_ωB97M-V": {"dipole_moment_D": 1.05, "mean_polarisability_Å³": 8.47}, "atoms_in_ωB97X-D3(BJ)_Å": "C 0.000 0.000 0.000; H 0.800 -0.577 -0.449; Cl 0.530 1.674 0.101; Cl -0.312 -0.658 1.601; Cl -1.419 -0.149 -1.028", "run_times": ["ωB97X-D3(BJ) relaxations of a neutral species, with its vibrations, and its single points in four functionals and with spin–orbit coupling, and its ions at that structure, its Hartree–Fock orbitals and its dipole in small fields, in PySCF (5 atoms): 167 s on 4 vCPUs (AMD EPYC).", "ωB97X-D3(BJ) single points of a neutral and its cation, with the neutral's Hartree–Fock orbitals and G0W0 levels, in PySCF (5 atoms): 30 s on 4 vCPUs (AMD EPYC)."]}